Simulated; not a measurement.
{"formula": "Ti2Mn3Fe", "space_group": "P6_3/mmc", "property": "plasma frequency and Fermi velocity", "method": {"name": "r²SCAN", "program": "The DFT code and BoltzTraP2 26.3.1", "known_error": "In our tests on 28 metals, its plasma frequencies missed the measured ones by 13% in the median and were mostly too high, most of all in the magnets Fe and FeSn, at 1.7 and 2.6 times the measured."}, "notes": ["BoltzTraP2 interpolated the bands from 1989 irreducible k-points. The sums over the Fermi surface are at 300 K, without spin–orbit coupling. The plasma frequency is Drude's, unscreened. All electrons are taken to have one mean free path λ, which isn't calculated. Correlations that make electrons heavier are left out.", "These are the figures of the magnetic order that is given, and can change much with that order.", "The remaining notes are on the crystal's structure and ground state.", "r²SCAN puts the magnetic metals Cr, Fe and Co too low in energy beside many of their compounds, so one that has been made can seem unstable, most of all where that element is among its competing phases.", "r²SCAN can give a metal moments that are too large, or that the real one lacks, and can choose the wrong order."], "caution": "The crystal's structure or ground state is in some doubt; see the notes after the results.", "structure": {"cell": {"a": 4.832, "c": 7.82}, "sites": [["Ti", "4f", "1/3", "2/3", 0.0657], ["Mn", "6h", 0.8297, 0.6594, 0.25], ["Fe", "2a", 0, 0, 0]], "relaxed_in": "r²SCAN", "starting_structure": "a calculated one from the Open Quantum Materials Database"}, "values": {"plasma_frequency_eV": 1.92, "rms_fermi_velocity_1e5_m_per_s": 1.66, "resistivity_times_mean_free_path_1e-16_ohm_m2": 24.8, "lowest_plasma_frequency_eV": 1.71, "highest_plasma_frequency_eV": 2.29, "resistivity_times_mean_free_path_along_best_axis_1e-16_ohm_m2": 18.2, "resistivity_times_mean_free_path_along_worst_axis_1e-16_ohm_m2": 30.2}, "ground_state": {"method": "r²SCAN", "program": "dft", "energy_above_hull_meV_per_atom": 59, "magnetic_order": "antiferromagnetic"}, "notes_on_the_results": {"notes": ["The plasma frequency is 1.71 eV in the ab plane and 2.29 along c, with a root mean square of 1.92. On their own k-mesh, these sums have 0.68 states per eV and atom at the Fermi level.", "The resistivity times λ is 30.2 × 10⁻¹⁶ Ω m² in the ab plane and 18.2 along c, with a harmonic mean of 24.8.", "The remaining notes are on the crystal's structure and ground state.", "A non-collinear magnetic order, of which none was calculated, is likely to be lower.", "In its magnetic order, a distortion strains the crystal by up to 0.9% and shifts atoms by up to 0.05 Å, which is averaged out in the structure that is given."]}, "run_times": {"this_property": ["r²SCAN single point with band energies, 23 runs (24 atoms, 300 k-points, spin-polarised): from 84 s (bands at 125 k-points) to 4.3 min (bands at 260 k-points) on 16 vCPUs (Intel Xeon), summing to 54 min.", "BoltzTraP2, band interpolation and Boltzmann transport, 5 runs (24 atoms, 32 bands): from 6 s (312 irreducible k-points) to 27 s (1,989 irreducible k-points) on 4 vCPUs, summing to 60 s.", "Together these used 14 vCPU-hours."]}}